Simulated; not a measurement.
{"series": "recombinative desorption, as the site's atoms change (reaction: CH₃* + H* → CH₄(g); crystal: Si; face: (001)-2×1; cover of the other sites: H; site: neighbouring atoms of two dimers in one row)", "what_changes": "the site's atoms", "about": "These values are gathered from the members' own records, and the series may have further members that aren't given here. A pair of members is compared in the methods that have both. The methods disagree on it if two put it in opposite orders, each by more than any stated margin, and it's otherwise too close to tell if one is within that margin. Signs are counted likewise. A percentage is null where the mean size is within the margin. Agreement between methods doesn't show that they're right.", "quantities": [{"quantity": "the barrier from the lowest earlier minimum on the surface to the saddle, in eV", "methods_and_checks": ["Plane-wave PAW DFT on slabs in the DFT code, with no zero-point terms. A learned potential proposed the structures, r²SCAN+rVV10 converged them, and any other method is a single point on those. This sort of step missed our check against measurements. Against 6 measured barriers to the desorption of H₂ from Si, Ge and diamond, and of HCl and HBr from Ge, with zero-point terms added and the lowest of our mechanisms for each, r²SCAN+rVV10 was off by 0.33 eV on average (15% of their mean size), and too high in 4. On the same structures the error was 0.34 eV (15%) in HSE06-D3(BJ), 0.43 eV (19%) in rev-vdW-DF2, 0.49 eV (21%) in RPBE. Of 8 differences over 0.3 eV between those cases, r²SCAN+rVV10 had the right sign in 8, and was off by 0.63 eV (39%) on average. Most of the references rest on desorption peaks with an assumed prefactor, and are uncertain by about 15%. The largest misses, on diamond, are each for one mechanism. RPBE has no dispersion term, so can put a state that dispersion binds, as it does a large adsorbed molecule, far too high. The methods' agreement is therefore also counted without it. A value “on a cluster” is a hybrid's on the slab, corrected to the named method on a cluster that is cut from it, and so isn't independent of that hybrid's."], "members": [{"member": "at neighbouring atoms of two dimers in one row (Ge–CH₃ and Ge–H)", "note": "Its own record lists a doubt.", "r²SCAN+rVV10": 2.52, "CCSD(T) on a cluster": 2.87, "HSE06-D3(BJ)": 2.6, "rev-vdW-DF2": 2.28, "RPBE": 2.33, "ωB97M-V on a cluster": 2.89}, {"member": "at neighbouring atoms of two dimers in one row (Si–CH₃ and Ge–H)", "note": "Its own record lists a doubt.", "r²SCAN+rVV10": 2.76, "CCSD(T) on a cluster": 3.08, "HSE06-D3(BJ)": 2.8, "rev-vdW-DF2": 2.53, "RPBE": 2.58, "ωB97M-V on a cluster": 3.09}, {"member": "at neighbouring atoms of two dimers in one row (Si–CH₃ and Si–H)", "note": "Its own record lists a doubt.", "r²SCAN+rVV10": 3.09, "CCSD(T) on a cluster": 3.44, "HSE06-D3(BJ)": 3.09, "rev-vdW-DF2": 2.88, "RPBE": 2.92, "ωB97M-V": 3.44}], "agreement": {"margin": 0.03, "all methods but CCSD(T) on a cluster and RPBE and ωB97M-V on a cluster": {"on_each_member's_sign": {"agree": 3, "disagree": 0}, "on_each_pair's_order": {"agree": 3, "disagree": 0}}, "all methods": {"on_each_member's_sign": {"agree": 3, "disagree": 0}, "on_each_pair's_order": {"agree": 3, "disagree": 0}}, "HSE06-D3(BJ) against r²SCAN+rVV10": {"on_each_member's_sign": {"agree": 3, "disagree": 0}, "on_each_pair's_order": {"agree": 3, "disagree": 0}, "mean_difference": 0.04, "mean_absolute_difference_as_percent_of_the_mean_size": 1.4, "mean_absolute_difference_in_changes_between_members_as_percent_of_their_mean_size": 14.0}, "rev-vdW-DF2 against r²SCAN+rVV10": {"on_each_member's_sign": {"agree": 3, "disagree": 0}, "on_each_pair's_order": {"agree": 3, "disagree": 0}, "mean_difference": -0.227, "mean_absolute_difference_as_percent_of_the_mean_size": 8.1, "mean_absolute_difference_in_changes_between_members_as_percent_of_their_mean_size": 5.3}, "CCSD(T) on a cluster against r²SCAN+rVV10": {"on_each_member's_sign": {"agree": 3, "disagree": 0}, "on_each_pair's_order": {"agree": 3, "disagree": 0}, "mean_difference": 0.34, "mean_absolute_difference_as_percent_of_the_mean_size": 12.2, "mean_absolute_difference_in_changes_between_members_as_percent_of_their_mean_size": 5.3}, "RPBE against r²SCAN+rVV10": {"on_each_member's_sign": {"agree": 3, "disagree": 0}, "on_each_pair's_order": {"agree": 3, "disagree": 0}, "mean_difference": -0.18, "mean_absolute_difference_as_percent_of_the_mean_size": 6.5, "mean_absolute_difference_in_changes_between_members_as_percent_of_their_mean_size": 3.5}, "ωB97M-V on a cluster against r²SCAN+rVV10": {"on_each_member's_sign": {"agree": 2, "disagree": 0}, "on_each_pair's_order": {"agree": 1, "disagree": 0}, "mean_difference": 0.35, "mean_absolute_difference_as_percent_of_the_mean_size": 13.3, "mean_absolute_difference_in_changes_between_members_as_percent_of_their_mean_size": 16.7}}}, {"quantity": "the largest rise on the whole way from the reactants to the products, any desorption included, in eV", "methods_and_checks": ["Plane-wave PAW DFT on slabs in the DFT code, with no zero-point terms. A learned potential proposed the structures, r²SCAN+rVV10 converged them, and any other method is a single point on those. This sort of step missed our check against measurements. Against 6 measured barriers to the desorption of H₂ from Si, Ge and diamond, and of HCl and HBr from Ge, with zero-point terms added and the lowest of our mechanisms for each, r²SCAN+rVV10 was off by 0.33 eV on average (15% of their mean size), and too high in 4. On the same structures the error was 0.34 eV (15%) in HSE06-D3(BJ), 0.43 eV (19%) in rev-vdW-DF2, 0.49 eV (21%) in RPBE. Of 8 differences over 0.3 eV between those cases, r²SCAN+rVV10 had the right sign in 8, and was off by 0.63 eV (39%) on average. Most of the references rest on desorption peaks with an assumed prefactor, and are uncertain by about 15%. The largest misses, on diamond, are each for one mechanism. RPBE has no dispersion term, so can put a state that dispersion binds, as it does a large adsorbed molecule, far too high. The methods' agreement is therefore also counted without it. A value “on a cluster” is a hybrid's on the slab, corrected to the named method on a cluster that is cut from it, and so isn't independent of that hybrid's."], "members": [{"member": "at neighbouring atoms of two dimers in one row (Ge–CH₃ and Ge–H)", "note": "Its own record lists a doubt.", "r²SCAN+rVV10": 2.52, "CCSD(T) on a cluster": 2.87, "HSE06-D3(BJ)": 2.6, "rev-vdW-DF2": 2.28, "RPBE": 2.33, "ωB97M-V on a cluster": 2.89}, {"member": "at neighbouring atoms of two dimers in one row (Si–CH₃ and Ge–H)", "note": "Its own record lists a doubt.", "r²SCAN+rVV10": 2.76, "CCSD(T) on a cluster": 3.08, "HSE06-D3(BJ)": 2.8, "rev-vdW-DF2": 2.53, "RPBE": 2.58, "ωB97M-V on a cluster": 3.09}, {"member": "at neighbouring atoms of two dimers in one row (Si–CH₃ and Si–H)", "note": "Its own record lists a doubt.", "r²SCAN+rVV10": 3.09, "CCSD(T) on a cluster": 3.44, "HSE06-D3(BJ)": 3.09, "rev-vdW-DF2": 2.88, "RPBE": 2.92, "ωB97M-V": 3.44}], "agreement": {"margin": 0.03, "all methods but CCSD(T) on a cluster and RPBE and ωB97M-V on a cluster": {"on_each_member's_sign": {"agree": 3, "disagree": 0}, "on_each_pair's_order": {"agree": 3, "disagree": 0}}, "all methods": {"on_each_member's_sign": {"agree": 3, "disagree": 0}, "on_each_pair's_order": {"agree": 3, "disagree": 0}}, "HSE06-D3(BJ) against r²SCAN+rVV10": {"on_each_member's_sign": {"agree": 3, "disagree": 0}, "on_each_pair's_order": {"agree": 3, "disagree": 0}, "mean_difference": 0.04, "mean_absolute_difference_as_percent_of_the_mean_size": 1.4, "mean_absolute_difference_in_changes_between_members_as_percent_of_their_mean_size": 14.0}, "rev-vdW-DF2 against r²SCAN+rVV10": {"on_each_member's_sign": {"agree": 3, "disagree": 0}, "on_each_pair's_order": {"agree": 3, "disagree": 0}, "mean_difference": -0.227, "mean_absolute_difference_as_percent_of_the_mean_size": 8.1, "mean_absolute_difference_in_changes_between_members_as_percent_of_their_mean_size": 5.3}, "CCSD(T) on a cluster against r²SCAN+rVV10": {"on_each_member's_sign": {"agree": 3, "disagree": 0}, "on_each_pair's_order": {"agree": 3, "disagree": 0}, "mean_difference": 0.34, "mean_absolute_difference_as_percent_of_the_mean_size": 12.2, "mean_absolute_difference_in_changes_between_members_as_percent_of_their_mean_size": 5.3}, "RPBE against r²SCAN+rVV10": {"on_each_member's_sign": {"agree": 3, "disagree": 0}, "on_each_pair's_order": {"agree": 3, "disagree": 0}, "mean_difference": -0.18, "mean_absolute_difference_as_percent_of_the_mean_size": 6.5, "mean_absolute_difference_in_changes_between_members_as_percent_of_their_mean_size": 3.5}, "ωB97M-V on a cluster against r²SCAN+rVV10": {"on_each_member's_sign": {"agree": 2, "disagree": 0}, "on_each_pair's_order": {"agree": 1, "disagree": 0}, "mean_difference": 0.35, "mean_absolute_difference_as_percent_of_the_mean_size": 13.3, "mean_absolute_difference_in_changes_between_members_as_percent_of_their_mean_size": 16.7}}}, {"quantity": "the reaction energy, in eV", "methods_and_checks": ["Plane-wave PAW DFT on slabs in the DFT code, with no zero-point terms. A learned potential proposed the structures, r²SCAN+rVV10 converged them, and any other method is a single point on those. This sort of step missed our check against measurements. Against 6 measured barriers to the desorption of H₂ from Si, Ge and diamond, and of HCl and HBr from Ge, with zero-point terms added and the lowest of our mechanisms for each, r²SCAN+rVV10 was off by 0.33 eV on average (15% of their mean size), and too high in 4. On the same structures the error was 0.34 eV (15%) in HSE06-D3(BJ), 0.43 eV (19%) in rev-vdW-DF2, 0.49 eV (21%) in RPBE. Of 8 differences over 0.3 eV between those cases, r²SCAN+rVV10 had the right sign in 8, and was off by 0.63 eV (39%) on average. Most of the references rest on desorption peaks with an assumed prefactor, and are uncertain by about 15%. The largest misses, on diamond, are each for one mechanism. RPBE has no dispersion term, so can put a state that dispersion binds, as it does a large adsorbed molecule, far too high. The methods' agreement is therefore also counted without it. A value “on a cluster” is a hybrid's on the slab, corrected to the named method on a cluster that is cut from it, and so isn't independent of that hybrid's."], "members": [{"member": "at neighbouring atoms of two dimers in one row (Ge–CH₃ and Ge–H)", "note": "Its own record lists a doubt.", "r²SCAN+rVV10": 1.31, "HSE06-D3(BJ)": 1.37, "rev-vdW-DF2": 1.19, "RPBE": 0.87}, {"member": "at neighbouring atoms of two dimers in one row (Si–CH₃ and Ge–H)", "note": "Its own record lists a doubt.", "r²SCAN+rVV10": 1.79, "HSE06-D3(BJ)": 1.82, "rev-vdW-DF2": 1.71, "RPBE": 1.35}, {"member": "at neighbouring atoms of two dimers in one row (Si–CH₃ and Si–H)", "note": "Its own record lists a doubt.", "r²SCAN+rVV10": 2.08, "HSE06-D3(BJ)": 2.1, "rev-vdW-DF2": 2.06, "RPBE": 1.7, "ωB97M-V": 2.48}], "agreement": {"margin": 0.03, "all methods but RPBE": {"on_each_member's_sign": {"agree": 3, "disagree": 0}, "on_each_pair's_order": {"agree": 3, "disagree": 0}}, "all methods": {"on_each_member's_sign": {"agree": 3, "disagree": 0}, "on_each_pair's_order": {"agree": 3, "disagree": 0}}, "HSE06-D3(BJ) against r²SCAN+rVV10": {"on_each_member's_sign": {"agree": 3, "disagree": 0}, "on_each_pair's_order": {"agree": 3, "disagree": 0}, "mean_difference": 0.0367, "mean_absolute_difference_as_percent_of_the_mean_size": 2.1, "mean_absolute_difference_in_changes_between_members_as_percent_of_their_mean_size": 5.2}, "rev-vdW-DF2 against r²SCAN+rVV10": {"on_each_member's_sign": {"agree": 3, "disagree": 0}, "on_each_pair's_order": {"agree": 3, "disagree": 0}, "mean_difference": -0.0733, "mean_absolute_difference_as_percent_of_the_mean_size": 4.2, "mean_absolute_difference_in_changes_between_members_as_percent_of_their_mean_size": 13.0}, "RPBE against r²SCAN+rVV10": {"on_each_member's_sign": {"agree": 3, "disagree": 0}, "on_each_pair's_order": {"agree": 3, "disagree": 0}, "mean_difference": -0.42, "mean_absolute_difference_as_percent_of_the_mean_size": 24.3, "mean_absolute_difference_in_changes_between_members_as_percent_of_their_mean_size": 7.8}}}]}